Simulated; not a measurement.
{"formula": "Ni5As4", "space_group": "C2/m", "property": "Bader charges", "method": {"name": "r²SCAN, with Bader's analysis of the density", "program": "our DFT code", "known_error": "In our tests on over 100 crystals, our DFT code's and VASP's mean charges of an element differed by 0.01 e in the median, and by about 0.3 e at most, in perchlorates, where our DFT code's match a calculation with all the electrons."}, "notes": ["Sites are numbered by element in the order of the structure's list, and are given only where an element's atoms differ by 0.05 e or more.", "A Bader charge is not an oxidation state: in a salt it's usually smaller, and in an alloy it also counts how the atoms share the space.", "Our own script averages the atoms' charges, and gives any maximum of the density on a bond between two like atoms of a non-metal or metalloid to those atoms.", "Electrons between the atoms, as in an electride, count as an atom's unless the density has a maximum there."], "structure": {"cell": {"a": 12.163, "b": 3.521, "c": 8.128, "beta": 131.78}, "sites": [["Ni", "2a", 0, 0, 0], ["Ni", "4i", 0.3054, 0, 0.9055], ["Ni", "4i", 0.4204, 0, 0.7152], ["As", "4i", 0.0753, 0, 0.7923], ["As", "4i", 0.2495, 0, 0.3343]], "relaxed_in": "r²SCAN", "starting_structure": "a calculated one from the Alexandria database"}, "values": {"mean_charges_e": {"Ni": 0.11, "As": -0.14}, "charges_of_unlike_sites_e": {"Ni1": 0.06, "Ni2": 0.15, "Ni3": 0.11, "As1": -0.18, "As2": -0.11}, "mean_basin_volumes_Å3": {"Ni": 11.1, "As": 18.6}}, "ground_state": {"method": "r²SCAN", "program": "our DFT code", "energy_above_hull_meV_per_atom": 98, "magnetic_order": "none"}, "notes_on_the_results": {"notes": ["The remaining notes are on the crystal's structure and ground state.", "Another structure of this formula, one built by analogy with a form of Ni₅P₄, in space group P6_3mc, lies 44 meV per atom below the crystal."]}, "run_times": {"this_property": ["Our DFT code, r²SCAN single point with Bader charges (9 atoms, 648 k-points): 21 s on 16 vCPUs (Intel Xeon)."]}}